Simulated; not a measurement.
{"formula": "Gd7RuI12", "space_group": "R-3", "property": "band gap", "method": {"name": "HSE06, without phonons or spin–orbit coupling", "program": "dft", "known_error": "In our one test on a magnet of a 4d or 5d metal HSE06's gap was about 2 eV wider than the measured one, and in 44 magnetic insulators of 3d metals it missed by 0.7 eV on average."}, "notes": ["Whether the gap is direct is judged in the zone of the magnetic cell, which is twice as large as the crystal's primitive cell and folds its bands.", "Spin–orbit coupling, which is left out, may narrow or close this gap.", "In our tests on 207 iodides, it took 0.2 eV off the gap in the median, and up to 0.5.", "HSE06 with spin–orbit coupling isn't set up here for magnets.", "The remaining notes are on the crystal's structure and ground state.", "The ground state's band edges weren't searched for again with spin–orbit coupling, so its gap with that may be too wide. The ground state's two gaps alone don't show whether spin–orbit coupling has inverted the bands.", "The magnetic orders were compared without spin–orbit coupling, which is strong on Ru, and can change which is lowest.", "r²SCAN+rVV10 can choose the wrong magnetic order, or give one to a crystal that really has none."], "values": {"band_gap_eV": 0.48, "gap_type": "indirect", "least_direct_gap_eV": 0.54, "band_gap_with_spin_orbit_eV": null}, "structure": {"cell": {"a": 15.578, "c": 10.533}, "sites": [["Gd", "3a", 0, 0, 0], ["Gd", "18f", 0.0441, 0.1574, 0.3491], ["Ru", "3b", 0, 0, 0.5], ["I", "18f", 0.0208, 0.5876, 0.1628], ["I", "18f", 0.0532, 0.1888, 0.8426]], "relaxed_in": "r²SCAN+rVV10", "starting_structure": "a calculated one from the Open Quantum Materials Database"}, "ground_state": {"method": "r²SCAN+rVV10", "program": "dft", "energy_above_hull_meV_per_atom": 0, "band_gap_eV": 0.24, "band_gap_with_spin_orbit_eV": 0.1, "magnetic_order": "antiferromagnetic"}, "run_times": {"this_property": ["HSE06 single point with band energies, 3 runs (40 atoms, 4 k-points, spin-polarised): from 4.0 min (bands at 3 k-points) to 8.2 min (bands at 8 k-points) on 32 vCPUs (AMD EPYC), summing to 16 min.", "PBEsol+U single point, 4 runs (40 atoms, 4 k-points, spin-polarised): 22 to 30 s each on 16 vCPUs (AMD EPYC), summing to 1.8 min.", "PBEsol+U search for the lowest filling of the orbitals (40 atoms, 4 k-points, spin-polarised, light settings): 62 s on 16 vCPUs (AMD EPYC).", "Together these used 9.5 vCPU-hours."]}}